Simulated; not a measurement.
{"formula": "CaY2Zn9", "space_group": "R-3m", "property": "plasma frequency and Fermi velocity", "method": {"name": "r²SCAN", "program": "The DFT code and BoltzTraP2 26.3.1", "known_error": "In our tests on 28 metals, its plasma frequencies missed the measured ones by 13% in the median and were mostly too high, most of all in the magnets Fe and FeSn, at 1.7 and 2.6 times the measured."}, "notes": ["BoltzTraP2 interpolated the bands from 2128 irreducible k-points. The sums over the Fermi surface are at 300 K, without spin–orbit coupling. The plasma frequency is Drude's, unscreened. All electrons are taken to have one mean free path λ, which isn't calculated. Correlations that make electrons heavier are left out."], "structure": {"cell": {"a": 5.419, "c": 25.479}, "sites": [["Ca", "3a", 0, 0, 0], ["Y", "6c", 0, 0, 0.1421], ["Zn", "3b", 0, 0, 0.5], ["Zn", "6c", 0, 0, 0.335], ["Zn", "18h", 0.1638, 0.8362, 0.2508]], "relaxed_in": "r²SCAN", "starting_structure": "a calculated one from the Alexandria database"}, "values": {"plasma_frequency_eV": 4.84, "rms_fermi_velocity_1e5_m_per_s": 5.63, "resistivity_times_mean_free_path_1e-16_ohm_m2": 12.9, "lowest_plasma_frequency_eV": 4.44, "highest_plasma_frequency_eV": 5.03, "resistivity_times_mean_free_path_along_best_axis_1e-16_ohm_m2": 11.9, "resistivity_times_mean_free_path_along_worst_axis_1e-16_ohm_m2": 15.3}, "ground_state": {"method": "r²SCAN", "program": "dft", "energy_above_hull_meV_per_atom": 38, "magnetic_order": "none"}, "notes_on_the_results": {"notes": ["The plasma frequency is 5.03 eV in the ab plane and 4.44 along c, with a root mean square of 4.84. On their own k-mesh, these sums have 0.51 states per eV and atom at the Fermi level.", "The resistivity times λ is 11.9 × 10⁻¹⁶ Ω m² in the ab plane and 15.3 along c, with a harmonic mean of 12.9."]}, "run_times": {"this_property": ["r²SCAN single point with band energies (12 atoms, 242 k-points, bands at 48 k-points): 14 s on 4 vCPUs (AMD EPYC).", "r²SCAN single point with band energies, 8 runs (12 atoms, 242 k-points): from 13 s (bands at 132 k-points) to 69 s (bands at 2,128 k-points) on 16 vCPUs (AMD EPYC), summing to 3.7 min.", "BoltzTraP2, band interpolation and Boltzmann transport, 5 runs (12 atoms, 7 bands): from 6 s (48 irreducible k-points) to 39 s (2,128 irreducible k-points) on 4 vCPUs (AMD EPYC), summing to 71 s.", "Together these used 65 vCPU-minutes."]}}